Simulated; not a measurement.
{"formula": "FeCoIr2Be2Si2", "space_group": "P-4m2", "property": "optical response and colour of a metal", "method": {"name": "r²SCAN", "program": "dft", "known_error": "In our tests on 21 metals, its reflectance near 633 nm missed the measured one by 4 percentage points in the median, but by 19 to 28 in copper, TiN and AuAl₂, and in an earlier test by 38 in VN."}, "notes": ["The spectrum is that of independent particles, without local fields or spin–orbit coupling. The free electrons' damping isn't calculated, but taken as 0.1 eV. The transitions between bands are smeared by 0.1 eV, and their lifetimes, which would smooth peaks and dips, are left out.", "A reflectance is a flat surface's at normal incidence, and the colour is that of its mirror reflection in daylight. They and ε are means over polarisations. The film is free-standing and has that mean ε, and the sunlight is AM1.5G. The sphere is far smaller than the wavelength, and a value for a range is a mean over photon energy. The dip is the lowest clear local minimum from 390 to 750 nm, and its place is only rough.", "The lowest plasmon is taken as the first energy at which ε₁ rises through zero with an ε₂ under 2, or under 5 if that zero is sharp. The strongest peak of energy loss can lie far higher. Over 8 eV ε₁ often grazes zero, so the plasmon can be many eV wide, and another zero could have counted. Its energy hasn't been tested against measurement.", "The remaining notes are on the crystal's structure and ground state.", "r²SCAN puts the magnetic metals Cr, Fe and Co too low in energy beside many of their compounds, so one that has been made can seem unstable, most of all where that element is among its competing phases."], "structure": {"cell": {"a": 3.925, "c": 5.558}, "sites": [["Fe", "1a", 0, 0, 0], ["Co", "1c", 0.5, 0.5, 0.5], ["Ir", "1b", 0.5, 0.5, 0], ["Ir", "1d", 0, 0, 0.5], ["Be", "2g", 0, 0.5, 0.2441], ["Si", "2g", 0, 0.5, 0.7554]], "relaxed_in": "r²SCAN", "starting_structure": "a calculated one from the Open Quantum Materials Database"}, "values": {"unscreened_plasma_energy_of_free_electrons_eV": 5.13, "least_unscreened_plasma_energy_over_polarisations_eV": 5.03, "polarisation_of_plasmon_and_onset": "none, as they are those of the mean ε", "lowest_plasmon_eV": 22.99, "interband_onset_eV": null, "reflectance_percent": {"450 nm": 43, "550 nm": 45, "633 nm": 46, "650 nm": 46}, "permittivity_at_633_nm": {"ε1": 4.5, "ε2": 16}, "dip_in_reflectance": {"wavelength_nm": 460, "reflectance_percent": 43}, "interband_ε2": {"0.5 eV": 22, "0.75 eV": 16, "1 eV": 17, "1.25 eV": 16, "1.5 eV": 15, "2 eV": 15, "3 eV": 15, "5 eV": 6.9}, "colour_CIELAB": {"L*": 73, "a*": -1, "b*": 2, "C*": 2}, "sunlight_absorbed_by_an_opaque_piece_percent": 48, "daylight_through_a_10_nm_film_percent": 29, "width_of_hyperbolic_range_eV": 0.0, "absorption_of_a_small_sphere_in_water_um2_per_um3": {"400 to 700 nm": 13, "700 to 1350 nm": 7.5}, "mean_interband_ε2_from_800_to_2500_nm": 17}, "ground_state": {"method": "r²SCAN", "program": "dft", "energy_above_hull_meV_per_atom": 9, "magnetic_order": "none"}, "notes_on_the_results": {"notes": ["The free electrons' plasma energy is 5.13 eV (5.2 across c and 5.0 along c). The mean ε₁ first rises through zero at 1.32 eV, but with an ε₂ of 17 that is too damped to count as a plasmon. The lowest zero that is sharp, or has little loss, is the plasmon at 22.99 eV.", "The mean ε₂ of the transitions between bands is already over 1 at 0.3 eV, the lowest energy that is looked at, so no onset is given. A clear window, in which it stays under 1 just above the plasmon, is looked for only where the plasmon lies under 5 eV.", "The absorption of a small sphere of it in water has no strong, clear peak between 0.5 and 5 eV, but rises to 48 μm² per μm³ by 5 eV. The sphere's plasmon needs ε₁ near −3.5 and a small ε₂.", "From 1.25 eV to 1.41 eV, ε₁ is negative for one polarisation and positive for another, and that is the widest of several such stretches. But to count as hyperbolic it has to be larger in size than ε₂ in both, and no such range is 0.05 eV wide. Within that stretch it comes nearest at 1.36 eV, where ε is 1.7 + 18i across c and −1.4 + 15i along c."]}, "run_times": {"this_property": ["r²SCAN single point with independent-particle optics (8 atoms, 720 k-points, 180-point k-mesh for the optics, 89 bands, k·p interpolation between the k-points): 49 s on 4 vCPUs (AMD EPYC)."]}}